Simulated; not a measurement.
{"material": "amorphous Al₀.₇Ge₀.₃O₁.₆₅ on GaN", "family": "amorphous insulators on GaN and silicon carbide", "design": {"channel": "GaN", "host": "Al", "guest": "Ge", "share": 0.3, "nitrogen": 0}, "what": "one periodic stack of amorphous Al₀.₇Ge₀.₃O₁.₆₅ and GaN(0001), with two interfaces", "formula": "Al32Ga120Ge14H18N120O85", "method": "Quenched from the melt with the learned potential PET-MAD, and partly relaxed in r²SCAN with the channel's inner planes held. The barriers use this stack's line-up, HSE06 edges for the channel, and dielectric-dependent PBE0 edges for the vibrating glass. The channel is two mirrored halves, whose backs are capped with hydrogen and face each other across a gap.", "check_against_measurements": {"summary": "Barriers for holes were compared with 18 photoemission values from three groups, mostly of simple oxides on GaN. A change of insulator within one group's values was 0.63 eV off, against 1.03 eV for predicting no change, but among the metal oxides alone it was hardly better than predicting no change. Barriers for electrons failed the same check (1.6 eV off, no better than no change), and oxynitrides, the interface's own dipole and the other properties are unchecked.", "properties": {"barrier for holes": {"bar": "missed, with an error in a change of 0.63 eV, where 0.5 was allowed and predicting no change gives 1.03", "least_change_taken_as_resolved": "0.65 eV"}}, "failed": {"barrier for electrons": "an error in a change of 1.63 eV, against a bar of 0.50 and 1.60 for predicting no change"}}, "known_limit": "Against 12 measured cases on GaN and SiC, ten of this method's conduction edges were within about 0.8 eV, as often high as low. MgO's was about 3 eV too low, and that of an oxide of Al and Ti 1.5 eV too high. So a change in the barrier for electrons between insulators was no better than predicting none.", "caveats": ["By our own rule, a cell is partly crystallised if its cations' strongest Bragg peak is over half a perfect crystal's. Glassy ones have 0.15 to 0.4 of it, and some lie between.", "The hybrid's gaps of these glasses can miss those of real films by about 2 eV either way. Silica's is 9.9 eV against a measured 8.9 (Afanas'ev and Stesmans, 2000), and MgO's barriers on GaN are 2.3 eV for holes and 0.1 for electrons, against a measured 1.2 and 2.8 (Supardan and colleagues, 2019)."], "against_photoemission": "This very pair wasn't compared. In the check's Al₂O₃ on GaN, the insulator's conduction edge over the channel's valence edge is 0.13 eV above the median of 3 series of measurements (whose values span 0.8 eV), and the barrier for holes is within 0.1 eV of the median of 2 series of measurements (whose values span 0.8 eV). This design may miss by another amount.", "quench_ps": 14.1, "partly_crystallised": false, "strongest_bragg_peak_of_the_cations": 0.239, "barriers_ev": {"electrons": 1.268, "holes": 2.233}, "r2scan_gap_at_one_k_point_ev": 2.257, "largest_force_left_ev_angstrom": 0.045, "structure_from_learned_potential": {"lattice_angstrom": [[9.567, 5.524, 0.0], [-9.567, 5.524, 0.0], [0.0, 0.0, 45.236]], "sites_fractional": [["Ga", 0.9982, 0.4968, 0.6187], ["Ga", 0.1649, 0.8323, 0.6196], ["Ga", 0.003, 0.9958, 0.6201], ["Ga", 0.1656, 0.3266, 0.6245], ["Ga", 0.3309, 0.6687, 0.6209], ["Ga", 0.3422, 0.179, 0.6214], ["Ga", 0.514, 0.5256, 0.622], ["Ga", 0.6552, 0.8259, 0.621], ["Ga", 0.5143, 0.9981, 0.62], ["Ga", 0.6689, 0.3386, 0.6193], ["Ga", 0.8318, 0.6611, 0.6184], ["Ga", 0.8363, 0.1701, 0.6187], ["N", 0.165, 0.6651, 0.6056], ["N", 0.3413, 0.0045, 0.6099], ["N", 0.1693, 0.1661, 0.6069], ["N", 0.3304, 0.4972, 0.6092], ["N", 0.4936, 0.8284, 0.6041], ["N", 0.5068, 0.3473, 0.6065], ["N", 0.6768, 0.6745, 0.6031], ["N", 0.8327, 0.9971, 0.6084], ["N", 0.6687, 0.17, 0.6053], ["N", 0.8356, 0.4966, 0.6042], ["N", 0.9986, 0.8304, 0.6053], ["N", 0.0066, 0.3334, 0.6061], ["Ga", 0.1669, 0.6664, 0.5628], ["Ga", 0.3349, 0.001, 0.5641], ["Ga", 0.1672, 0.1675, 0.5636], ["Ga", 0.3327, 0.499, 0.5645], ["Ga", 0.4992, 0.8323, 0.5621], ["Ga", 0.5015, 0.3362, 0.5634], ["Ga", 0.6672, 0.6669, 0.5618], ["Ga", 0.8326, 0.9982, 0.5639], ["Ga", 0.6668, 0.1672, 0.5625], ["Ga", 0.8336, 0.4995, 0.562], ["Ga", 0.999, 0.8326, 0.5625], ["Ga", 0.0019, 0.3336, 0.563], ["N", 0.0, 0.5, 0.5487], ["N", 0.1667, 0.8333, 0.5487], ["N", 0.0, 0.0, 0.5487], ["N", 0.1667, 0.3333, 0.5487], ["N", 0.3333, 0.6667, 0.5487], ["N", 0.3333, 0.1667, 0.5487], ["N", 0.5, 0.5, 0.5487], ["N", 0.6667, 0.8333, 0.5487], ["N", 0.5, 0.0, 0.5487], ["N", 0.6667, 0.3333, 0.5487], ["N", 0.8333, 0.6667, 0.5487], ["N", 0.8333, 0.1667, 0.5487], ["Ga", 0.0, 0.5, 0.5054], ["Ga", 0.1667, 0.8333, 0.5054], ["Ga", 0.0, 0.0, 0.5054], ["Ga", 0.1667, 0.3333, 0.5054], ["Ga", 0.3333, 0.6667, 0.5054], ["Ga", 0.3333, 0.1667, 0.5054], ["Ga", 0.5, 0.5, 0.5054], ["Ga", 0.6667, 0.8333, 0.5054], ["Ga", 0.5, 0.0, 0.5054], ["Ga", 0.6667, 0.3333, 0.5054], ["Ga", 0.8333, 0.6667, 0.5054], ["Ga", 0.8333, 0.1667, 0.5054], ["N", 0.1667, 0.6667, 0.4913], ["N", 0.3333, 1.0, 0.4913], ["N", 0.1667, 0.1667, 0.4913], ["N", 0.3333, 0.5, 0.4913], ["N", 0.5, 0.8333, 0.4913], ["N", 0.5, 0.3333, 0.4913], ["N", 0.6667, 0.6667, 0.4913], ["N", 0.8333, 1.0, 0.4913], ["N", 0.6667, 0.1667, 0.4913], ["N", 0.8333, 0.5, 0.4913], ["N", 0.0, 0.8333, 0.4913], ["N", 1.0, 0.3333, 0.4913], ["Ga", 0.1667, 0.6667, 0.448], ["Ga", 0.3333, 1.0, 0.448], ["Ga", 0.1667, 0.1667, 0.448], ["Ga", 0.3333, 0.5, 0.448], ["Ga", 0.5, 0.8333, 0.448], ["Ga", 0.5, 0.3333, 0.448], ["Ga", 0.6667, 0.6667, 0.448], ["Ga", 0.8333, 1.0, 0.448], ["Ga", 0.6667, 0.1667, 0.448], ["Ga", 0.8333, 0.5, 0.448], ["Ga", 0.0, 0.8333, 0.448], ["Ga", 1.0, 0.3333, 0.448], ["N", 0.0, 0.5, 0.4339], ["N", 0.1667, 0.8333, 0.4339], ["N", 0.0, 0.0, 0.4339], ["N", 0.1667, 0.3333, 0.4339], ["N", 0.3333, 0.6667, 0.4339], ["N", 0.3333, 0.1667, 0.4339], ["N", 0.5, 0.5, 0.4339], ["N", 0.6667, 0.8333, 0.4339], ["N", 0.5, 0.0, 0.4339], ["N", 0.6667, 0.3333, 0.4339], ["N", 0.8333, 0.6667, 0.4339], ["N", 0.8333, 0.1667, 0.4339], ["Ga", 0.0, 0.5, 0.3906], ["Ga", 0.1667, 0.8333, 0.3906], ["Ga", 0.0, 0.0, 0.3906], ["Ga", 0.1667, 0.3333, 0.3906], ["Ga", 0.3333, 0.6667, 0.3906], ["Ga", 0.3333, 0.1667, 0.3906], ["Ga", 0.5, 0.5, 0.3906], ["Ga", 0.6667, 0.8333, 0.3906], ["Ga", 0.5, 0.0, 0.3906], ["Ga", 0.6667, 0.3333, 0.3906], ["Ga", 0.8333, 0.6667, 0.3906], ["Ga", 0.8333, 0.1667, 0.3906], ["N", 0.1667, 0.6667, 0.3764], ["N", 0.3333, 1.0, 0.3764], ["N", 0.1667, 0.1667, 0.3764], ["N", 0.3333, 0.5, 0.3764], ["N", 0.5, 0.8333, 0.3764], ["N", 0.5, 0.3333, 0.3764], ["N", 0.6667, 0.6667, 0.3764], ["N", 0.8333, 1.0, 0.3764], ["N", 0.6667, 0.1667, 0.3764], ["N", 0.8333, 0.5, 0.3764], ["N", 0.0, 0.8333, 0.3764], ["N", 1.0, 0.3333, 0.3764], ["H", 0.3333, 1.0, 0.3539], ["H", 0.1667, 0.1667, 0.3539], ["H", 0.3333, 0.5, 0.3539], ["H", 0.5, 0.8333, 0.3539], ["H", 0.6667, 0.6667, 0.3539], ["H", 0.6667, 0.1667, 0.3539], ["H", 0.8333, 0.5, 0.3539], ["H", 0.0, 0.8333, 0.3539], ["H", 1.0, 0.3333, 0.3539], ["Ga", 0.0013, 0.4984, 0.9969], ["Ga", 0.1671, 0.8344, 0.002], ["Ga", 0.9964, 0.9968, 0.0023], ["Ga", 0.1638, 0.3299, 0.9989], ["Ga", 0.3372, 0.6669, 0.9997], ["Ga", 0.329, 0.171, 0.0008], ["Ga", 0.5011, 0.4958, 0.0008], ["Ga", 0.6662, 0.8287, 0.0021], ["Ga", 0.4991, 0.9979, 0.0011], ["Ga", 0.6589, 0.3295, 0.9985], ["Ga", 0.8326, 0.6683, 0.0003], ["Ga", 0.8335, 0.1661, 0.001], ["N", 0.1681, 0.6666, 0.0134], ["N", 0.3345, 0.0043, 0.0138], ["N", 0.1621, 0.1664, 0.015], ["N", 0.3323, 0.4967, 0.0134], ["N", 0.5001, 0.8325, 0.015], ["N", 0.4967, 0.3296, 0.0157], ["N", 0.666, 0.6635, 0.0158], ["N", 0.83, 0.9965, 0.0151], ["N", 0.6649, 0.1649, 0.0138], ["N", 0.8325, 0.4976, 0.0114], ["N", 0.9999, 0.8309, 0.0155], ["N", 0.0017, 0.3356, 0.0142], ["Ga", 0.1665, 0.6657, 0.0568], ["Ga", 0.3339, 0.0012, 0.0575], ["Ga", 0.1665, 0.1676, 0.0577], ["Ga", 0.3332, 0.4992, 0.0568], ["Ga", 0.4997, 0.8329, 0.0578], ["Ga", 0.5001, 0.333, 0.0578], ["Ga", 0.6666, 0.6659, 0.058], ["Ga", 0.8328, 0.9995, 0.0578], ["Ga", 0.6667, 0.1668, 0.0571], ["Ga", 0.8336, 0.4994, 0.056], ["Ga", 0.9997, 0.8328, 0.058], ["Ga", 0.001, 0.3343, 0.057], ["N", 0.0, 0.5, 0.0716], ["N", 0.1667, 0.8333, 0.0716], ["N", 0.0, 0.0, 0.0716], ["N", 0.1667, 0.3333, 0.0716], ["N", 0.3333, 0.6667, 0.0716], ["N", 0.3333, 0.1667, 0.0716], ["N", 0.5, 0.5, 0.0716], ["N", 0.6667, 0.8333, 0.0716], ["N", 0.5, 0.0, 0.0716], ["N", 0.6667, 0.3333, 0.0716], ["N", 0.8333, 0.6667, 0.0716], ["N", 0.8333, 0.1667, 0.0716], ["Ga", 0.0, 0.5, 0.1148], ["Ga", 0.1667, 0.8333, 0.1148], ["Ga", 0.0, 0.0, 0.1148], ["Ga", 0.1667, 0.3333, 0.1148], ["Ga", 0.3333, 0.6667, 0.1148], ["Ga", 0.3333, 0.1667, 0.1148], ["Ga", 0.5, 0.5, 0.1148], ["Ga", 0.6667, 0.8333, 0.1148], ["Ga", 0.5, 0.0, 0.1148], ["Ga", 0.6667, 0.3333, 0.1148], ["Ga", 0.8333, 0.6667, 0.1148], ["Ga", 0.8333, 0.1667, 0.1148], ["N", 0.1667, 0.6667, 0.129], ["N", 0.3333, 1.0, 0.129], ["N", 0.1667, 0.1667, 0.129], ["N", 0.3333, 0.5, 0.129], ["N", 0.5, 0.8333, 0.129], ["N", 0.5, 0.3333, 0.129], ["N", 0.6667, 0.6667, 0.129], ["N", 0.8333, 1.0, 0.129], ["N", 0.6667, 0.1667, 0.129], ["N", 0.8333, 0.5, 0.129], ["N", 0.0, 0.8333, 0.129], ["N", 1.0, 0.3333, 0.129], ["Ga", 0.1667, 0.6667, 0.1722], ["Ga", 0.3333, 1.0, 0.1722], ["Ga", 0.1667, 0.1667, 0.1722], ["Ga", 0.3333, 0.5, 0.1722], ["Ga", 0.5, 0.8333, 0.1722], ["Ga", 0.5, 0.3333, 0.1722], ["Ga", 0.6667, 0.6667, 0.1722], ["Ga", 0.8333, 1.0, 0.1722], ["Ga", 0.6667, 0.1667, 0.1722], ["Ga", 0.8333, 0.5, 0.1722], ["Ga", 0.0, 0.8333, 0.1722], ["Ga", 1.0, 0.3333, 0.1722], ["N", 0.0, 0.5, 0.1864], ["N", 0.1667, 0.8333, 0.1864], ["N", 0.0, 0.0, 0.1864], ["N", 0.1667, 0.3333, 0.1864], ["N", 0.3333, 0.6667, 0.1864], ["N", 0.3333, 0.1667, 0.1864], ["N", 0.5, 0.5, 0.1864], ["N", 0.6667, 0.8333, 0.1864], ["N", 0.5, 0.0, 0.1864], ["N", 0.6667, 0.3333, 0.1864], ["N", 0.8333, 0.6667, 0.1864], ["N", 0.8333, 0.1667, 0.1864], ["Ga", 0.0, 0.5, 0.2297], ["Ga", 0.1667, 0.8333, 0.2297], ["Ga", 0.0, 0.0, 0.2297], ["Ga", 0.1667, 0.3333, 0.2297], ["Ga", 0.3333, 0.6667, 0.2297], ["Ga", 0.3333, 0.1667, 0.2297], ["Ga", 0.5, 0.5, 0.2297], ["Ga", 0.6667, 0.8333, 0.2297], ["Ga", 0.5, 0.0, 0.2297], ["Ga", 0.6667, 0.3333, 0.2297], ["Ga", 0.8333, 0.6667, 0.2297], ["Ga", 0.8333, 0.1667, 0.2297], ["N", 0.1667, 0.6667, 0.2438], ["N", 0.3333, 1.0, 0.2438], ["N", 0.1667, 0.1667, 0.2438], ["N", 0.3333, 0.5, 0.2438], ["N", 0.5, 0.8333, 0.2438], ["N", 0.5, 0.3333, 0.2438], ["N", 0.6667, 0.6667, 0.2438], ["N", 0.8333, 1.0, 0.2438], ["N", 0.6667, 0.1667, 0.2438], ["N", 0.8333, 0.5, 0.2438], ["N", 0.0, 0.8333, 0.2438], ["N", 1.0, 0.3333, 0.2438], ["H", 0.3333, 1.0, 0.2664], ["H", 0.1667, 0.1667, 0.2664], ["H", 0.3333, 0.5, 0.2664], ["H", 0.5, 0.8333, 0.2664], ["H", 0.6667, 0.6667, 0.2664], ["H", 0.6667, 0.1667, 0.2664], ["H", 0.8333, 0.5, 0.2664], ["H", 0.0, 0.8333, 0.2664], ["H", 1.0, 0.3333, 0.2664], ["O", 0.9794, 0.4918, 0.66], ["O", 0.1506, 0.0112, 0.9176], ["Ge", 0.4141, 0.8549, 0.8361], ["Al", 0.3289, 0.0434, 0.7942], ["O", 0.4774, 0.5162, 0.85], ["O", 0.1182, 0.5145, 0.7064], ["O", 0.2663, 0.7239, 0.8564], ["O", 0.8987, 0.575, 0.8232], ["Al", 0.9014, 0.9942, 0.8845], ["O", 0.8263, 0.4527, 0.7095], ["O", 0.2695, 0.854, 0.9072], ["O", 0.071, 0.2339, 0.7827], ["Al", 0.6608, 0.6546, 0.9454], ["O", 0.018, 0.0021, 0.9624], ["Ge", 0.1643, 0.084, 0.8369], ["O", 0.035, 0.3269, 0.8376], ["O", 0.3189, 0.9842, 0.7571], ["O", 0.3489, 0.6542, 0.9585], ["Ge", 0.0593, 0.1171, 0.6867], ["O", 0.8179, 0.1126, 0.877], ["O", 0.969, 0.5474, 0.7614], ["O", 0.3128, 0.2044, 0.9601], ["O", 0.3751, 0.2514, 0.6597], ["O", 0.7029, 0.5034, 0.7678], ["O", 0.4719, 0.3616, 0.9061], ["Al", 0.1661, 0.352, 0.8142], ["O", 0.3813, 0.5403, 0.6961], ["Al", 0.1359, 0.6466, 0.6767], ["O", 0.4517, 0.9306, 0.9606], ["O", 0.1472, 0.7382, 0.8099], ["O", 0.8358, 0.7204, 0.961], ["Al", 0.8756, 0.1396, 0.7775], ["O", 0.6111, 0.2837, 0.96], ["O", 0.6322, 0.7893, 0.9619], ["O", 0.2489, 0.6979, 0.7564], ["O", 0.0659, 0.8098, 0.8666], ["O", 0.8476, 0.2042, 0.659], ["O", 0.4845, 0.4568, 0.7956], ["Al", 0.7868, 0.4519, 0.8499], ["Al", 0.4653, 0.7004, 0.6801], ["O", 0.7654, 0.2895, 0.8396], ["Al", 0.0999, 0.6186, 0.734], ["O", 0.555, 0.6824, 0.6499], ["O", 0.8046, 0.067, 0.8152], ["Al", 0.2985, 0.7167, 0.8947], ["O", 0.9866, 0.1285, 0.9146], ["Ge", 0.3266, 0.9589, 0.9402], ["O", 0.6098, 0.9593, 0.653], ["Ge", 0.4577, 0.3514, 0.829], ["O", 0.6213, 0.6407, 0.9092], ["Al", 0.9908, 0.6656, 0.7912], ["Ge", 0.7629, 0.5685, 0.6915], ["O", 0.6607, 0.2987, 0.6611], ["Al", 0.2102, 0.9576, 0.8871], ["O", 0.6112, 0.2741, 0.7505], ["Al", 0.3209, 0.5941, 0.7675], ["O", 0.7469, 0.5704, 0.6533], ["O", 0.5893, 0.3704, 0.8524], ["Ge", 0.7523, 0.6848, 0.7728], ["Al", 0.1962, 0.5025, 0.9455], ["O", 0.4556, 0.222, 0.8018], ["O", 0.517, 0.779, 0.8266], ["Al", 0.055, 0.8473, 0.6891], ["O", 0.2896, 0.07, 0.8579], ["Al", 0.9992, 0.8516, 0.9409], ["Ge", 0.5141, 0.2844, 0.6825], ["Al", 0.9909, 0.5118, 0.914], ["O", 0.4264, 0.1142, 0.9222], ["Al", 0.5164, 0.3439, 0.7694], ["O", 0.4839, 0.751, 0.7684], ["O", 0.1122, 0.7828, 0.658], ["Al", 0.4894, 0.6063, 0.8163], ["Al", 0.5244, 0.833, 0.9415], ["O", 0.9292, 0.771, 0.7768], ["Al", 0.1935, 0.271, 0.7529], ["O", 0.2621, 0.2746, 0.8311], ["O", 0.166, 0.0199, 0.8026], ["O", 0.2978, 0.5274, 0.8046], ["O", 0.1415, 0.0172, 0.7092], ["O", 0.6855, 0.725, 0.8064], ["Al", 0.6262, 0.938, 0.8845], ["O", 0.1688, 0.8676, 0.9612], ["O", 0.8176, 0.2502, 0.7615], ["Ge", 0.8597, 0.2092, 0.8439], ["O", 0.8753, 0.3306, 0.913], ["O", 0.408, 0.9365, 0.8032], ["Al", 0.3911, 0.8688, 0.7646], ["O", 0.8611, 0.1732, 0.9625], ["O", 0.7612, 0.58, 0.8724], ["O", 0.5865, 0.4468, 0.7016], ["O", 0.1697, 0.333, 0.956], ["O", 0.7283, 0.1729, 0.7046], ["O", 0.1393, 0.2898, 0.6665], ["Ge", 0.7337, 0.0421, 0.6817], ["Al", 0.6559, 0.1504, 0.7401], ["Ge", 0.9119, 0.7083, 0.8888], ["O", 0.791, 0.9791, 0.7594], ["O", 0.046, 0.9882, 0.66], ["O", 0.7293, 0.8737, 0.865], ["O", 0.6684, 0.708, 0.7429], ["Al", 0.1314, 0.1495, 0.94], ["O", 0.6821, 0.0007, 0.9214], ["Al", 0.8299, 0.3384, 0.6791], ["O", 0.8983, 0.8484, 0.9057], ["Ge", 0.8474, 0.1694, 0.9247], ["O", 0.5961, 0.8504, 0.7036], ["O", 0.5248, 0.9784, 0.8609], ["Ge", 0.6336, 0.8505, 0.7429], ["Al", 0.7109, 0.879, 0.8265], ["O", 0.1135, 0.2373, 0.7181], ["O", 0.0085, 0.038, 0.8533], ["O", 0.2581, 0.4473, 0.7467], ["O", 0.4477, 0.1381, 0.7052], ["Al", 0.2112, 0.4212, 0.7035], ["O", 0.975, 0.6719, 0.9216], ["O", 0.336, 0.2388, 0.751], ["Al", 0.5746, 0.509, 0.883], ["O", 0.8741, 0.0227, 0.6935], ["O", 0.3117, 0.6979, 0.6621], ["Al", 0.7958, 0.4162, 0.7512], ["O", 0.4731, 0.7874, 0.9041], ["Ge", 0.4798, 0.2893, 0.939], ["Al", 0.3043, 0.0862, 0.7285], ["O", 0.9689, 0.5423, 0.8738], ["O", 0.0446, 0.5085, 0.9572], ["O", 0.1233, 0.7462, 0.7088], ["O", 0.1769, 0.5547, 0.9094], ["O", 0.5458, 0.4903, 0.9621], ["O", 0.5543, 0.9756, 0.7475], ["Al", 0.0735, 0.6685, 0.8445], ["O", 0.8791, 0.7371, 0.7012]]}, "structure_after_r2scan": {"lattice_angstrom": [[9.567, 5.524, 0.0], [-9.567, 5.524, 0.0], [0.0, 0.0, 45.236]], "sites_fractional": [["Ga", 0.9974, 0.4959, 0.6187], ["Ga", 0.1642, 0.8312, 0.6196], ["Ga", 0.002, 0.9943, 0.62], ["Ga", 0.1647, 0.3251, 0.6241], ["Ga", 0.3305, 0.6675, 0.6208], ["Ga", 0.3408, 0.1774, 0.6212], ["Ga", 0.5129, 0.5241, 0.6218], ["Ga", 0.654, 0.8247, 0.6208], ["Ga", 0.5135, 0.9976, 0.62], ["Ga", 0.6673, 0.3369, 0.6192], ["Ga", 0.8302, 0.6593, 0.6183], ["Ga", 0.8354, 0.1693, 0.6187], ["N", 0.1644, 0.6643, 0.6056], ["N", 0.3403, 0.0034, 0.6097], ["N", 0.1683, 0.1647, 0.6068], ["N", 0.3297, 0.4962, 0.609], ["N", 0.493, 0.8278, 0.604], ["N", 0.5058, 0.3463, 0.6066], ["N", 0.6757, 0.6734, 0.603], ["N", 0.8319, 0.9964, 0.6084], ["N", 0.668, 0.1691, 0.6052], ["N", 0.8344, 0.4953, 0.6042], ["N", 0.9977, 0.8288, 0.6053], ["N", 0.0058, 0.3326, 0.6061], ["Ga", 0.1667, 0.6662, 0.5628], ["Ga", 0.3349, 0.0009, 0.5641], ["Ga", 0.1671, 0.1674, 0.5635], ["Ga", 0.3324, 0.4988, 0.5644], ["Ga", 0.499, 0.8322, 0.562], ["Ga", 0.5014, 0.3363, 0.5634], ["Ga", 0.6674, 0.6671, 0.5617], ["Ga", 0.8325, 0.9982, 0.5638], ["Ga", 0.6666, 0.1671, 0.5625], ["Ga", 0.8334, 0.4994, 0.562], ["Ga", 0.9989, 0.8323, 0.5626], ["Ga", 0.0019, 0.3337, 0.5631], ["N", 0.0, 0.5, 0.5487], ["N", 0.1667, 0.8333, 0.5487], ["N", 0.0, 0.0, 0.5487], ["N", 0.1667, 0.3333, 0.5487], ["N", 0.3333, 0.6667, 0.5487], ["N", 0.3333, 0.1667, 0.5487], ["N", 0.5, 0.5, 0.5487], ["N", 0.6667, 0.8333, 0.5487], ["N", 0.5, 0.0, 0.5487], ["N", 0.6667, 0.3333, 0.5487], ["N", 0.8333, 0.6667, 0.5487], ["N", 0.8333, 0.1667, 0.5487], ["Ga", 0.0, 0.5, 0.5054], ["Ga", 0.1667, 0.8333, 0.5054], ["Ga", 0.0, 0.0, 0.5054], ["Ga", 0.1667, 0.3333, 0.5054], ["Ga", 0.3333, 0.6667, 0.5054], ["Ga", 0.3333, 0.1667, 0.5054], ["Ga", 0.5, 0.5, 0.5054], ["Ga", 0.6667, 0.8333, 0.5054], ["Ga", 0.5, 0.0, 0.5054], ["Ga", 0.6667, 0.3333, 0.5054], ["Ga", 0.8333, 0.6667, 0.5054], ["Ga", 0.8333, 0.1667, 0.5054], ["N", 0.1667, 0.6667, 0.4913], ["N", 0.3333, 1.0, 0.4913], ["N", 0.1667, 0.1667, 0.4913], ["N", 0.3333, 0.5, 0.4913], ["N", 0.5, 0.8333, 0.4913], ["N", 0.5, 0.3333, 0.4913], ["N", 0.6667, 0.6667, 0.4913], ["N", 0.8333, 1.0, 0.4913], ["N", 0.6667, 0.1667, 0.4913], ["N", 0.8333, 0.5, 0.4913], ["N", 0.0, 0.8333, 0.4913], ["N", 1.0, 0.3333, 0.4913], ["Ga", 0.1667, 0.6667, 0.448], ["Ga", 0.3333, 1.0, 0.448], ["Ga", 0.1667, 0.1667, 0.448], ["Ga", 0.3333, 0.5, 0.448], ["Ga", 0.5, 0.8333, 0.448], ["Ga", 0.5, 0.3333, 0.448], ["Ga", 0.6667, 0.6667, 0.448], ["Ga", 0.8333, 1.0, 0.448], ["Ga", 0.6667, 0.1667, 0.448], ["Ga", 0.8333, 0.5, 0.448], ["Ga", 0.0, 0.8333, 0.448], ["Ga", 1.0, 0.3333, 0.448], ["N", 0.0, 0.5, 0.4339], ["N", 0.1667, 0.8333, 0.4339], ["N", 0.0, 0.0, 0.4339], ["N", 0.1667, 0.3333, 0.4339], ["N", 0.3333, 0.6667, 0.4339], ["N", 0.3333, 0.1667, 0.4339], ["N", 0.5, 0.5, 0.4339], ["N", 0.6667, 0.8333, 0.4339], ["N", 0.5, 0.0, 0.4339], ["N", 0.6667, 0.3333, 0.4339], ["N", 0.8333, 0.6667, 0.4339], ["N", 0.8333, 0.1667, 0.4339], ["Ga", 0.0, 0.5, 0.3906], ["Ga", 0.1667, 0.8333, 0.3906], ["Ga", 0.0, 0.0, 0.3906], ["Ga", 0.1667, 0.3333, 0.3906], ["Ga", 0.3333, 0.6667, 0.3906], ["Ga", 0.3333, 0.1667, 0.3906], ["Ga", 0.5, 0.5, 0.3906], ["Ga", 0.6667, 0.8333, 0.3906], ["Ga", 0.5, 0.0, 0.3906], ["Ga", 0.6667, 0.3333, 0.3906], ["Ga", 0.8333, 0.6667, 0.3906], ["Ga", 0.8333, 0.1667, 0.3906], ["N", 0.1667, 0.6667, 0.3764], ["N", 0.3333, 1.0, 0.3764], ["N", 0.1667, 0.1667, 0.3764], ["N", 0.3333, 0.5, 0.3764], ["N", 0.5, 0.8333, 0.3764], ["N", 0.5, 0.3333, 0.3764], ["N", 0.6667, 0.6667, 0.3764], ["N", 0.8333, 1.0, 0.3764], ["N", 0.6667, 0.1667, 0.3764], ["N", 0.8333, 0.5, 0.3764], ["N", 0.0, 0.8333, 0.3764], ["N", 1.0, 0.3333, 0.3764], ["H", 0.3333, 1.0, 0.3539], ["H", 0.1667, 0.1667, 0.3539], ["H", 0.3333, 0.5, 0.3539], ["H", 0.5, 0.8333, 0.3539], ["H", 0.6667, 0.6667, 0.3539], ["H", 0.6667, 0.1667, 0.3539], ["H", 0.8333, 0.5, 0.3539], ["H", 0.0, 0.8333, 0.3539], ["H", 1.0, 0.3333, 0.3539], ["Ga", 0.0011, 0.5005, 0.9975], ["Ga", 0.1668, 0.8356, 0.0017], ["Ga", 0.997, 1.0, 0.0024], ["Ga", 0.163, 0.3326, 0.9992], ["Ga", 0.3355, 0.6683, 0.9998], ["Ga", 0.3288, 0.1733, 0.001], ["Ga", 0.4997, 0.4987, 0.0005], ["Ga", 0.6662, 0.8306, 0.0012], ["Ga", 0.4959, 0.9983, 0.9999], ["Ga", 0.6607, 0.3336, 0.9983], ["Ga", 0.8348, 0.6712, 0.0012], ["Ga", 0.8331, 0.1678, 0.0011], ["N", 0.1683, 0.669, 0.0137], ["N", 0.3336, 0.006, 0.0136], ["N", 0.1628, 0.1695, 0.0151], ["N", 0.3316, 0.4991, 0.0135], ["N", 0.5002, 0.8345, 0.0143], ["N", 0.4973, 0.3328, 0.0153], ["N", 0.666, 0.6658, 0.0154], ["N", 0.8295, 0.9975, 0.0149], ["N", 0.6632, 0.1662, 0.0129], ["N", 0.8333, 0.5002, 0.012], ["N", 0.0014, 0.8346, 0.0157], ["N", 0.0005, 0.3363, 0.0144], ["Ga", 0.1666, 0.6662, 0.057], ["Ga", 0.3338, 0.0013, 0.0573], ["Ga", 0.1665, 0.1679, 0.0578], ["Ga", 0.333, 0.4995, 0.0569], ["Ga", 0.5, 0.8333, 0.0575], ["Ga", 0.5001, 0.3335, 0.0576], ["Ga", 0.6665, 0.6664, 0.0579], ["Ga", 0.8325, 0.9995, 0.0578], ["Ga", 0.6661, 0.1668, 0.0567], ["Ga", 0.8337, 0.4997, 0.0563], ["Ga", 0.0, 0.8333, 0.0581], ["Ga", 0.0009, 0.3344, 0.0571], ["N", 0.0, 0.5, 0.0716], ["N", 0.1667, 0.8333, 0.0716], ["N", 0.0, 0.0, 0.0716], ["N", 0.1667, 0.3333, 0.0716], ["N", 0.3333, 0.6667, 0.0716], ["N", 0.3333, 0.1667, 0.0716], ["N", 0.5, 0.5, 0.0716], ["N", 0.6667, 0.8333, 0.0716], ["N", 0.5, 0.0, 0.0716], ["N", 0.6667, 0.3333, 0.0716], ["N", 0.8333, 0.6667, 0.0716], ["N", 0.8333, 0.1667, 0.0716], ["Ga", 0.0, 0.5, 0.1148], ["Ga", 0.1667, 0.8333, 0.1148], ["Ga", 0.0, 0.0, 0.1148], ["Ga", 0.1667, 0.3333, 0.1148], ["Ga", 0.3333, 0.6667, 0.1148], ["Ga", 0.3333, 0.1667, 0.1148], ["Ga", 0.5, 0.5, 0.1148], ["Ga", 0.6667, 0.8333, 0.1148], ["Ga", 0.5, 0.0, 0.1148], ["Ga", 0.6667, 0.3333, 0.1148], ["Ga", 0.8333, 0.6667, 0.1148], ["Ga", 0.8333, 0.1667, 0.1148], ["N", 0.1667, 0.6667, 0.129], ["N", 0.3333, 1.0, 0.129], ["N", 0.1667, 0.1667, 0.129], ["N", 0.3333, 0.5, 0.129], ["N", 0.5, 0.8333, 0.129], ["N", 0.5, 0.3333, 0.129], ["N", 0.6667, 0.6667, 0.129], ["N", 0.8333, 1.0, 0.129], ["N", 0.6667, 0.1667, 0.129], ["N", 0.8333, 0.5, 0.129], ["N", 0.0, 0.8333, 0.129], ["N", 1.0, 0.3333, 0.129], ["Ga", 0.1667, 0.6667, 0.1722], ["Ga", 0.3333, 1.0, 0.1722], ["Ga", 0.1667, 0.1667, 0.1722], ["Ga", 0.3333, 0.5, 0.1722], ["Ga", 0.5, 0.8333, 0.1722], ["Ga", 0.5, 0.3333, 0.1722], ["Ga", 0.6667, 0.6667, 0.1722], ["Ga", 0.8333, 1.0, 0.1722], ["Ga", 0.6667, 0.1667, 0.1722], ["Ga", 0.8333, 0.5, 0.1722], ["Ga", 0.0, 0.8333, 0.1722], ["Ga", 1.0, 0.3333, 0.1722], ["N", 0.0, 0.5, 0.1864], ["N", 0.1667, 0.8333, 0.1864], ["N", 0.0, 0.0, 0.1864], ["N", 0.1667, 0.3333, 0.1864], ["N", 0.3333, 0.6667, 0.1864], ["N", 0.3333, 0.1667, 0.1864], ["N", 0.5, 0.5, 0.1864], ["N", 0.6667, 0.8333, 0.1864], ["N", 0.5, 0.0, 0.1864], ["N", 0.6667, 0.3333, 0.1864], ["N", 0.8333, 0.6667, 0.1864], ["N", 0.8333, 0.1667, 0.1864], ["Ga", 0.0, 0.5, 0.2297], ["Ga", 0.1667, 0.8333, 0.2297], ["Ga", 0.0, 0.0, 0.2297], ["Ga", 0.1667, 0.3333, 0.2297], ["Ga", 0.3333, 0.6667, 0.2297], ["Ga", 0.3333, 0.1667, 0.2297], ["Ga", 0.5, 0.5, 0.2297], ["Ga", 0.6667, 0.8333, 0.2297], ["Ga", 0.5, 0.0, 0.2297], ["Ga", 0.6667, 0.3333, 0.2297], ["Ga", 0.8333, 0.6667, 0.2297], ["Ga", 0.8333, 0.1667, 0.2297], ["N", 0.1667, 0.6667, 0.2438], ["N", 0.3333, 1.0, 0.2438], ["N", 0.1667, 0.1667, 0.2438], ["N", 0.3333, 0.5, 0.2438], ["N", 0.5, 0.8333, 0.2438], ["N", 0.5, 0.3333, 0.2438], ["N", 0.6667, 0.6667, 0.2438], ["N", 0.8333, 1.0, 0.2438], ["N", 0.6667, 0.1667, 0.2438], ["N", 0.8333, 0.5, 0.2438], ["N", 0.0, 0.8333, 0.2438], ["N", 1.0, 0.3333, 0.2438], ["H", 0.3333, 1.0, 0.2664], ["H", 0.1667, 0.1667, 0.2664], ["H", 0.3333, 0.5, 0.2664], ["H", 0.5, 0.8333, 0.2664], ["H", 0.6667, 0.6667, 0.2664], ["H", 0.6667, 0.1667, 0.2664], ["H", 0.8333, 0.5, 0.2664], ["H", 0.0, 0.8333, 0.2664], ["H", 1.0, 0.3333, 0.2664], ["O", 0.9768, 0.4898, 0.6599], ["O", 0.1631, 0.006, 0.9187], ["Ge", 0.4082, 0.8479, 0.8366], ["Al", 0.3217, 0.0326, 0.7944], ["O", 0.4763, 0.5085, 0.8505], ["O", 0.1162, 0.5118, 0.7063], ["O", 0.2602, 0.7211, 0.857], ["O", 0.892, 0.5572, 0.8206], ["Al", 0.9024, 0.9997, 0.8845], ["O", 0.8222, 0.4493, 0.7094], ["O", 0.2691, 0.8547, 0.9064], ["O", 0.0686, 0.2285, 0.7825], ["Al", 0.6676, 0.6575, 0.9464], ["O", 0.0242, 0.009, 0.9625], ["Ge", 0.1571, 0.0747, 0.8361], ["O", 0.0289, 0.3171, 0.8369], ["O", 0.3161, 0.9782, 0.7571], ["O", 0.3467, 0.6573, 0.9583], ["Ge", 0.0579, 0.1145, 0.6865], ["O", 0.8158, 0.1092, 0.8766], ["O", 0.9656, 0.5448, 0.7607], ["O", 0.3142, 0.2056, 0.9599], ["O", 0.3714, 0.2453, 0.6596], ["O", 0.6972, 0.4987, 0.7669], ["O", 0.4629, 0.3675, 0.907], ["Al", 0.1628, 0.3446, 0.8143], ["O", 0.3785, 0.5361, 0.6957], ["Al", 0.1335, 0.6438, 0.6766], ["O", 0.4425, 0.9325, 0.9597], ["O", 0.1387, 0.7413, 0.8117], ["O", 0.8407, 0.7268, 0.9619], ["Al", 0.8731, 0.1334, 0.7774], ["O", 0.6295, 0.3178, 0.9588], ["O", 0.6314, 0.7908, 0.9602], ["O", 0.2442, 0.6926, 0.7572], ["O", 0.033, 0.7855, 0.8682], ["O", 0.8442, 0.2027, 0.659], ["O", 0.482, 0.4486, 0.7962], ["Al", 0.7893, 0.4398, 0.8485], ["Al", 0.4629, 0.697, 0.6801], ["O", 0.7537, 0.2737, 0.8371], ["Al", 0.0979, 0.6154, 0.7339], ["O", 0.5514, 0.6808, 0.6495], ["O", 0.8, 0.0563, 0.8149], ["Al", 0.2965, 0.7158, 0.895], ["O", 0.9925, 0.135, 0.9142], ["Ge", 0.3158, 0.9693, 0.9382], ["O", 0.6074, 0.9584, 0.653], ["Ge", 0.452, 0.3403, 0.829], ["O", 0.6774, 0.63, 0.9088], ["Al", 0.9879, 0.6614, 0.7909], ["Ge", 0.7591, 0.5651, 0.6914], ["O", 0.6577, 0.296, 0.6611], ["Al", 0.1805, 0.9276, 0.8854], ["O", 0.609, 0.2683, 0.7508], ["Al", 0.3174, 0.5887, 0.7678], ["O", 0.7424, 0.568, 0.6531], ["O", 0.5773, 0.3506, 0.8536], ["Ge", 0.748, 0.6799, 0.7727], ["Al", 0.1914, 0.5049, 0.9456], ["O", 0.4491, 0.2122, 0.8017], ["O", 0.5107, 0.77, 0.8272], ["Al", 0.0528, 0.8445, 0.689], ["O", 0.271, 0.0435, 0.8571], ["Al", 0.0025, 0.8571, 0.942], ["Ge", 0.5106, 0.2801, 0.6825], ["Al", 0.9815, 0.5055, 0.911], ["O", 0.4447, 0.1253, 0.9239], ["Al", 0.5127, 0.3367, 0.7694], ["O", 0.48, 0.7456, 0.7679], ["O", 0.1107, 0.7807, 0.658], ["Al", 0.486, 0.5981, 0.817], ["Al", 0.5125, 0.8303, 0.9424], ["O", 0.9249, 0.7662, 0.7767], ["Al", 0.191, 0.2662, 0.7527], ["O", 0.258, 0.2663, 0.8316], ["O", 0.1608, 0.0187, 0.8011], ["O", 0.2955, 0.5199, 0.8047], ["O", 0.1395, 0.0133, 0.7091], ["O", 0.6801, 0.7191, 0.8063], ["Al", 0.625, 0.937, 0.8849], ["O", 0.1619, 0.861, 0.9607], ["O", 0.817, 0.2457, 0.7616], ["Ge", 0.8539, 0.2007, 0.843], ["O", 0.8675, 0.3249, 0.9143], ["O", 0.4028, 0.9278, 0.8034], ["Al", 0.3894, 0.8634, 0.7648], ["O", 0.8658, 0.1625, 0.963], ["O", 0.7579, 0.5716, 0.8663], ["O", 0.5825, 0.443, 0.7014], ["O", 0.1708, 0.3366, 0.9561], ["O", 0.7257, 0.1698, 0.7049], ["O", 0.1367, 0.2863, 0.666], ["Ge", 0.7318, 0.0408, 0.6816], ["Al", 0.656, 0.146, 0.7407], ["Ge", 0.8639, 0.6959, 0.8925], ["O", 0.7899, 0.9768, 0.7581], ["O", 0.0439, 0.9853, 0.6598], ["O", 0.7267, 0.8677, 0.8661], ["O", 0.6663, 0.7048, 0.7427], ["Al", 0.1334, 0.1588, 0.9408], ["O", 0.6805, 0.0014, 0.9215], ["Al", 0.8269, 0.3359, 0.6792], ["O", 0.9068, 0.8643, 0.9073], ["Ge", 0.846, 0.1669, 0.9255], ["O", 0.5931, 0.8463, 0.7034], ["O", 0.5244, 0.9729, 0.8605], ["Ge", 0.631, 0.8467, 0.7426], ["Al", 0.7049, 0.8706, 0.8273], ["O", 0.1121, 0.2342, 0.7178], ["O", 0.0036, 0.0339, 0.8527], ["O", 0.2554, 0.443, 0.7466], ["O", 0.444, 0.1333, 0.705], ["Al", 0.2092, 0.4185, 0.7037], ["O", 0.9527, 0.6532, 0.9197], ["O", 0.3342, 0.235, 0.7505], ["Al", 0.577, 0.489, 0.8807], ["O", 0.8721, 0.0203, 0.6929], ["O", 0.3088, 0.6941, 0.662], ["Al", 0.7922, 0.413, 0.7511], ["O", 0.4724, 0.7809, 0.9045], ["Ge", 0.4825, 0.2942, 0.939], ["Al", 0.3017, 0.0808, 0.7286], ["O", 0.9601, 0.5147, 0.8709], ["O", 0.0423, 0.5077, 0.9582], ["O", 0.1208, 0.7426, 0.7088], ["O", 0.1709, 0.5541, 0.9093], ["O", 0.535, 0.4995, 0.961], ["O", 0.5513, 0.971, 0.7474], ["Al", 0.0555, 0.6591, 0.8452], ["O", 0.8759, 0.7343, 0.7006]]}, "definitions": "The barrier for holes is the channel's valence edge less the insulator's, and that for electrons is the insulator's conduction edge less the channel's. By our own rule, the glass's valence edge passes over one filled level for every 20 anions, which in oxides usually puts it 0.2 to 0.7 eV under the highest, and with nitrogen can put it further. Its conduction edge passes over up to as many empty levels that are spread over fewer than ten atoms.", "run_times": ["r²SCAN and HSE06 on the channel's crystal (4 atoms): 11 s on 16 vCPUs (Intel Xeon).", "melt, quench and vibrations of the glass with PET-MAD, 6 runs (122 atoms): 4,022 to 5,899 s each on 4 vCPUs (AMD EPYC).", "r²SCAN relaxation of the glass in the DFT code, 5 runs (122 atoms): 102 to 635 s each on 16 vCPUs (AMD EPYC, Intel Xeon).", "levels of the glass in the DFT code, once with HSE06 and twice with dielectric-dependent PBE0, 5 runs (122 atoms): 272 to 422 s each on 16 vCPUs (AMD EPYC).", "r²SCAN relaxation of the glass in the DFT code, with no result: 557 s on 16 vCPUs (Intel Xeon).", "melt and quench of the insulator on the channel with PET-MAD, 10 runs (299 atoms): 1,350 to 2,890 s each on 16 vCPUs (AMD EPYC).", "r²SCAN relaxation of the stack in the DFT code, 10 runs (389 atoms): 254 to 959 s each on 16 vCPUs (AMD EPYC, Intel Xeon)."]}